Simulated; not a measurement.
{"formula": "Mn6CoNi", "space_group": "P4/mmm", "property": "orbital make-up of the electronic states", "method": {"name": "r²SCAN, with Löwdin's projections of the states", "program": "our DFT code", "known_error": "In our tests on 61 crystals, our DFT code and VASP agreed within 0.05 eV on a centre and 1 point on a share nine times in ten, but another choice of orbitals often changes a share by 10 to 60% of itself, and typically moves a centre by 0.1 eV, or by 0.3 for an early metal's d and 0.7 for a metal's p."}, "notes": ["Our DFT code projects the states on free atoms' orbitals, made orthogonal by Löwdin's method, and our own script averages over energy, so counts and shares are approximate.", "A shell's centre is the mean energy of the middle 80% of its filled states, over all its element's atoms, and its marks are the means around their 10% and 90% points. Its count includes its share of the bonds, so a formally empty shell has one too.", "Energies are from the Fermi level, and states are counted down to −12 eV. A shell may have gaps between its marks, so its centre is a mean and needn't be a level. Weight in a distant band can pull a mark far out, and the centre too.", "Densities of states are of both spins, and are converged to about 5%, except beside narrow peaks and in dips. Those at the Fermi level are averaged over about 0.1 eV, so beside a steep edge they take in its tail.", "The rest of the states lies in shells that aren't named, such as most elements' outer s, or in no orbital, as between the atoms. Most metals' empty p shells aren't projected on, so their neighbours' counts and shares take in part of that weight.", "The remaining notes are on the crystal's structure and ground state.", "r²SCAN puts the magnetic metals Cr, Fe and Co too low in energy beside many of their compounds, so one that has been made can seem unstable, most of all where that element is among its competing phases.", "A non-collinear magnetic order, of which none was calculated, may be lower.", "r²SCAN can give a metal moments that are too large, or that the real one lacks, and can choose the wrong order.", "r²SCAN's large moments on Mn made several metals' volumes over 5% too large in our tests."], "caution": "The crystal's structure or ground state is in some doubt; see the notes after the results.", "structure": {"cell": {"a": 5.194, "c": 3.772}, "sites": [["Mn", "2e", 0, 0.5, 0.5], ["Mn", "4j", 0.25, 0.25, 0], ["Co", "1b", 0, 0, 0.5], ["Ni", "1d", 0.5, 0.5, 0.5]], "relaxed_in": "r²SCAN", "starting_structure": "a calculated one from the Alexandria database"}, "values": {"filled_shells": {"Mn 3d": {"electrons_per_atom": 5.7, "centre_eV": -3.35, "lower_mark_eV": -4.9, "upper_mark_eV": -1.3}, "Co 3d": {"electrons_per_atom": 7.9, "centre_eV": -2.23, "lower_mark_eV": -4.2, "upper_mark_eV": -1.1}, "Ni 3d": {"electrons_per_atom": 8.9, "centre_eV": -2.38, "lower_mark_eV": -4.1, "upper_mark_eV": -1.3}}, "states_at_the_fermi_level_per_eV_per_atom": 0.37, "mean_states_per_eV_per_atom_in_ranges_from_the_fermi_level": {"−1.5 to 0 eV": 0.71, "−0.3 to 0 eV": 0.32, "0 to 0.3 eV": 0.64, "0 to 1.5 eV": 1.19}, "shares_at_the_fermi_level_percent": {"Mn 3d": 70, "Co 3d": 6, "Ni 3d": 6, "the rest": 18}, "states_at_the_fermi_level_per_eV_per_atom_of_its_element": {"Mn 3d": 0.34, "Co 3d": 0.19, "Ni 3d": 0.18}}, "ground_state": {"method": "r²SCAN", "program": "our DFT code", "energy_above_hull_meV_per_atom": 66, "magnetic_order": "ferrimagnetic"}, "notes_on_the_results": {"notes": ["Within 1.5 eV of the Fermi level the density of states, per eV and atom and averaged over about 0.1 eV, is highest (1.99) at +0.75 eV. It stays above half of that from +0.33 to +1.08 eV. Within 1.5 eV of the Fermi level it is lowest (0.31) at −0.15 eV.", "The remaining notes are on the crystal's structure and ground state.", "In its magnetic order, a distortion strains the crystal by up to 2.5% and shifts atoms by up to 0.06 Å, which is averaged out in the structure that is given."]}, "run_times": {"this_property": ["Our DFT code, r²SCAN single point with density of states (8 atoms, 490 k-points, 2,873-point k-mesh for the density of states, spin-polarised): 58 s on 16 vCPUs (AMD EPYC)."]}}